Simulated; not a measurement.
{"step": "Ru(chd)(CO)3* → Ru(cyclo[CH2CHCHCHCHCH])(CO)3* + H*", "covered_by": "NH*, 10 in the cell, or 5.9 a nm²", "abbreviations": {"chd": "1,3-cyclohexadiene, C6H8"}, "face": "Ru(10-15)", "about": "Part of a network of reactions for the thermal atomic layer deposition of Ru on itself. The slab was cut from the crystal at rev-vdW-DF2's lattice (a = 2.711, c = 4.276 Å), and is 7.2 Å thick, with its lowest 50% of atoms held. It has narrow (0001) terraces, between steps of both close-packed sorts. In rev-vdW-DF2's tests of this slab with Cl, CO and an adatom, a finer k-mesh than the energies' moved an energy of adsorption by up to 0.01 eV (0.6%), a wider cell (where the site was the same) by 0.01 eV (0.6%), and more held layers by 0.13 eV (7.0%), where the percentages are of those energies' mean size.", "method": "Plane-wave PAW DFT in our DFT code. rev-vdW-DF2 made the structures and vibrations, from starts that learned potentials proposed, and r²SCAN+rVV10, optB88-vdW and RPBE are single points on those structures. optB88-vdW is close kin to rev-vdW-DF2, so their agreement shows little. RPBE has no dispersion, so it binds large fragments too weakly, to the slab and to each other. A star marks what is adsorbed. Energies are electronic, with no zero-point energy unless they say so. PET-MAD ran with D3 dispersion. The slab is Ru100, with its lowest 50 atoms held, in a cell of 1.69 nm² by 27.5 Å, with a dipole correction. Its k-mesh is 2×2 shifted for structures and 2×2 shifted for energies, which are extrapolated from a Gaussian smearing of 0.2 eV. Each energy had a search for lower electronic states. rev-vdW-DF2's also tested for a magnet, and the other methods have spin only where it found one. In a bond or a structure the slab's atoms are marked (s) and the layer's (l), and z is from the slab's highest atom under the layer alone. Atoms count as bonded within 1.22 times the sum of their covalent radii plus 0.1 Å, and hollows of different stacking aren't told apart. Wavenumbers are with the slab held still, so by the reduced mass the stretch of a bond to one of its atoms is too low, by up to about half where that atom is much the lighter. The layer is held still too, so the stretch of a heavy atom's bond to one of its light atoms can be several times too low. The layer's copies are spectators, and whatever the equation names is added to them. Every structure has that same count, which stay whole on the slab but are arranged anew, and its energy is taken against the layer alone, as its own search arranged it, which needn't be the lowest way. What is added can squeeze the spectators into the rest of a small cell, which can cost more than on a wide face at this coverage. Only a metal atom that is added, bare or in a complex, may bond to spectators, and not if one of its ligands is their like. Any other bond to one counts as another species, and so as another step. Whether such a layer would form, or last at a process's temperature, isn't tested here. Each reactant and product is at its lowest found, in a cell of its own with the whole layer. But Ru(chd)(CO)3* was sought by landing the free molecule, so a lower form may lie behind a barrier. A path may pass through such a form, and the values still count from the given one.", "the_layer_alone_in_rev-vdW-DF2": {"copies_by_their_bonds": {"N to 3 Ru": 8, "N to 4 Ru": 2}}, "search": "The learned potential PET-MAD began 18 scans and 40 guesses with the bonds half made, tried tops in 96 further arrangements of the spectators, and refined the lowest. A further search put DFT's top on the clean face among the spectators. DFT tried only the lowest few paths, and a lower one may exist. Moves between sites, of the spectators too, are taken to be faster than the step.", "known_errors": ["Against 15 barriers of small molecules on Ru, Rh, Ir and NiAl, derived from measurements (three are those of functionals that match molecular beams, one of them RPBE), the mean absolute error was 0.41 eV (46% of the mean size) in rev-vdW-DF2, 0.50 (55%) in r²SCAN+rVV10, 0.35 (39%) in optB88-vdW and 0.16 (18%) in RPBE. On average rev-vdW-DF2 put the 7 from the gas 0.56 eV (77%) too low, the 5 splittings on the surface 0.29 eV (31%) too low and the 3 recombinations 0.28 eV (22%) too high. In rev-vdW-DF2, 29 differences between them of over 0.2 eV (0.87 on average) were 58% off, and 86% had the right sign. So rev-vdW-DF2 missed our pass mark (0.2 eV and 25%, with differences under 50% off and 85% right in sign). RPBE met it. Trends between faces are barely tested. No measured case had a halogen, a precursor or a large ligand, or was on Mo or a silicide.", "In all 26 whole reactions that were checked against tabulated enthalpies (of metal halides, carbonyls and RuO₄), all four methods put the way from the gaseous precursor to the film too far uphill, by a mean 1.6 to 1.9 eV a molecule (47% to 57% of the mean size). Their spread doesn't show this error, and how it's shared among the steps is unknown.", "That check is of clean faces. Among spectators only two values were checked, water's binding among O on Ru and CO's barrier to burning among O on Rh (with 0.44 of a layer, against the measured 0.5), and the mean absolute error was 0.18 eV (20% of the mean size) in rev-vdW-DF2, 0.33 (37%) in r²SCAN+rVV10, 0.18 (21%) in optB88-vdW and 0.27 (30%) in RPBE. These are too few for a pass.", "A lower arrangement may exist. A fragment that is no step's reactant has seldom had such a start.", "Of 161 random states and tops on covered faces, a search twice as long from another seed found one lower by over 0.1 eV for 29 (18%), by 1.12 eV at most, and only a higher one for 25. It found one for 1 of the 2 that had none.", "In 14 random cases with no spin in the narrower cells, VASP's r²SCAN+rVV10 gave the saddles' heights over their two ends within 0.008 eV of this program's on average (1.0% of their mean size), and 0.04 eV at worst."], "outcome": "The top is a saddle that was converged on DFT's forces, with a negative curvature along its mode. DFT relaxations from its two sides gave the structures before and after it. Those could stop at 0.05 eV/Å, so either may be a shelf and no true minimum. It's the highest point of a path of several stages, not all of which DFT followed.", "top_above_the_reactants_eV": {"covered": {"rev-vdW-DF2": 1.37, "r²SCAN+rVV10": 1.41, "optB88-vdW": 1.38, "RPBE": 1.6, "range": "0.23 eV, 16% of their mean size (0.04 eV without RPBE)"}, "clean": {"r²SCAN+rVV10": 0.18, "optB88-vdW": 0.47, "RPBE": 0.88}}, "top_above_the_free_molecule_eV": {"covered": {"rev-vdW-DF2": -1.37, "r²SCAN+rVV10": -1.8, "optB88-vdW": -1.38, "RPBE": 1.21, "range": "3.01 eV, 209% of their mean size (0.43 eV without RPBE)", "signs": "differ, but only by RPBE's"}, "clean": {"r²SCAN+rVV10": -4.88, "optB88-vdW": -3.81, "RPBE": -1.03}}, "rise_of_the_top_from_the_clean_face_eV": {"r²SCAN+rVV10": 3.09, "optB88-vdW": 2.44, "RPBE": 2.24, "signs": "agree"}, "entrance": "PET-MAD pressed the molecule through the layer onto the slab and lifted it off in several ways, and DFT relaxed only the highest point of the lowest one or two, with the height of its centre held and springs that keep its bonds from stretching far, which can raise it. A point whose layer then moved by over 0.8 Å is passed over, so the easiest way in may be lower. It lay 3.3 Å from the slab, and at -0.43 eV against the free molecule in rev-vdW-DF2. So no clear barrier over the gas was seen, but the potential may hide one further in.", "rates": {"about": "By transition-state theory, at kT/h over the highest in free energy of the top and the two sides, with no tunnelling, diffusion or count of equivalent paths. Where two fragments meet, a constant is per site, and is to be multiplied by both coverages. The adsorbate's atoms vibrate harmonically on a rigid slab, with imaginary modes and those under 50 cm⁻¹ raised to that, which understates the entropy of what is loosely bound. They leave out the layer's own vibrations and the entropy of its arrangements. The products apart have no energy here, so no rise to them is counted.", "°C": [200, 300, 400], "forward": {"rev-vdW-DF2_zero_point_change_to_the_top_eV": -0.23, "rev-vdW-DF2_prefactor_over_the_top_at_300_°C_per_s": "5.5e+12", "log10_rate_constant_per_s": {"rev-vdW-DF2": [0.5, 2.7, 4.3], "r²SCAN+rVV10": [0.0, 2.3, 4.0], "optB88-vdW": [0.4, 2.6, 4.2], "RPBE": [-2.1, 0.6, 2.5], "range": [2.6, 2.1, 1.8], "range_without_RPBE": [0.5, 0.4, 0.3]}}, "from_the_gas": {"about": "Of an ideal gas that is trapped at every collision, and then either leaves or takes this step, on 15 sites a nm². It assumes a free way to where the path begins, which may be a ready hole in the layer, so the real chance may be orders of magnitude lower.", "collisions_per_site_and_s_at_10_Pa": [5000.0, 4500.0, 4200.0], "log10_chance_per_collision_if_the_way_in_is_free": {"rev-vdW-DF2": [0.0, 0.0, 0.0], "r²SCAN+rVV10": [0.0, 0.0, 0.0], "optB88-vdW": [0.0, 0.0, 0.0], "RPBE": [-17.9, -16.0, -14.5], "range": [17.9, 16.0, 14.5], "range_without_RPBE": [0.0, 0.0, 0.0]}}}, "in_rev-vdW-DF2": {"apart": {"Ru(chd)(CO)3*": "Ru to 2 Ru; C to 1 Ru (×2); O to 1 Ru (×2); C to 3 Ru"}, "along_the_path": {"before": {"eV_against_the_top_on_the_structures_mesh": -0.75, "parting_C8–H10_Å": 1.12, "bonded": "Ru to 2 Ru; C to 1 Ru (×2); O to 1 Ru (×2); C to 3 Ru"}, "top": {"eV_against_the_top_on_the_structures_mesh": 0.0, "parting_C8–H10_Å": 1.64, "bonded": "Ru to 2 Ru; H to 2 Ru; C to 1 Ru (×2); O to 1 Ru (×2); C to 3 Ru"}, "after": {"eV_against_the_top_on_the_structures_mesh": -1.28, "parting_C8–H10_Å": 3.39, "bonded": "Ru to 2 Ru; H to 3 Ru; C to 1 Ru (×2); O to 1 Ru (×2); C to 3 Ru"}}, "at_the_top": {"bonds_to_the_slab_Å": {"Ru1–Ru(s)": [2.67, 2.68], "H10–Ru(s)": [2.0, 2.0], "C16–Ru(s)": [1.98], "O17–Ru(s)": [2.29], "C18–Ru(s)": [2.17, 2.18, 2.25], "O19–Ru(s)": [2.27], "C20–Ru(s)": [1.98]}, "own_bonds_Å": {"Ru1–C2": 2.22, "C2–C4": 1.42, "C4–C6": 1.4, "C6–C8": 1.41, "C8–C11": 1.51, "Ru1–C14": 2.17, "C2–C14": 1.43, "C11–C14": 1.51, "Ru1–C16": 2.02, "C16–O17": 1.22, "Ru1–C18": 1.98, "C18–O19": 1.26, "Ru1–C20": 2.05, "C20–O21": 1.2}, "bader_charge_e": -1.38, "bader_charges_e": {"Ru1": 0.62, "C2": -0.13, "C4": -0.03, "C6": -0.01, "C8": -0.04, "C11": 0.06, "C14": -0.13, "C16": 0.62, "O17": -1.14, "C18": 0.39, "O19": -1.1, "C20": 0.63, "O21": -1.14}, "work_function_eV": {"the_layer_alone": 3.76, "with_it": 3.85}, "wavenumbers_cm-1": "984i 49 80 86 101 107 127 143 162 171 173 198 234 253 266 294 319 357 387 394 404 425 429 434 459 471 527 546 578 585 677 739 774 814 844 856 902 932 940 983 992 1036 1095 1122 1151 1173 1280 1313 1380 1393 1399 1411 1463 1486 1540 1685 2830 2957 3022 3049 3057 3075 3092", "to_the_nearest_spectators_Å": ["H9–H(l) 1.92", "O19–H(l) 2.17", "O21–H(l) 2.51"]}}, "notes": ["Ru(chd)(CO)3* is bound differently on the clean face (Ru to 3 Ru; C to 1 Ru (×2); C to 2 Ru (×2); O to 1 Ru (×2)), so the two faces' values are of unlike states."], "doubts": ["Some of these results are doubtful; see the notes after them."], "notes_on_the_results": {"doubts": ["In rev-vdW-DF2 2 of 5 starts of Ru(chd)(CO)3* didn't stay as they were. The lowest of those became Ru(chd)(CO)2* + CO*, 0.09 eV below the given state, which may be short-lived.", "In rev-vdW-DF2 1 of 5 starts of Ru(chd)(CO)3* on the clean face didn't stay as they were. The lowest of those became Ru(chd)(CO)2* + CO*, 0.67 eV below the given state, which may be short-lived.", "On PET-MAD 11 of 64 starts of Ru(chd)(CO)3* on the clean face broke up, so it may split as it lands. Its state is only the lowest that stayed whole."]}, "run_times": ["a search for a fragment's layers with the learned potential PET-MAD (170 atoms): 4,888 s on 16 vCPUs (AMD EPYC).", "anneals by molecular dynamics, and relaxations with a learned potential, and not DFT (120 atoms): 128 s on one shared H100.", "relaxations with a learned potential, and not DFT (120 atoms): 1 s on one shared H100.", "rev-vdW-DF2 relaxation of a slab in our DFT code, 5 runs (120 atoms): 156 to 548 s each on 16 vCPUs (AMD EPYC, Intel Xeon).", "rev-vdW-DF2 single point on a slab in our DFT code, with a search for lower electronic states, 4 runs (120 to 141 atoms): 82 to 1,865 s each on 16 vCPUs (AMD EPYC, Intel Xeon).", "a search for a fragment's poses with the learned potential PET-MAD (121 atoms): 1,047 s on 16 vCPUs (AMD EPYC).", "a search for a step's saddles with the learned potential PET-MAD, 3 runs (121 to 141 atoms): 539 to 2,773 s each on 16 vCPUs (AMD EPYC).", "a search for a fragment's poses among spectators with the learned potential PET-MAD (141 atoms): 1,335 s on 16 vCPUs (AMD EPYC).", "rev-vdW-DF2 search for a saddle and its ends in our DFT code, with the learned potential PET-MAD choosing the steps (141 atoms): 2,921 s on 16 vCPUs (Intel Xeon).", "r²SCAN+rVV10 single point on a slab in our DFT code, with a search for lower electronic states, 2 runs (120 to 141 atoms): 334 to 335 s each on 16 vCPUs (AMD EPYC).", "optB88-vdW single point on a slab in our DFT code, with a search for lower electronic states, 2 runs (120 to 141 atoms): 61 to 138 s each on 16 vCPUs (AMD EPYC, Intel Xeon).", "RPBE single point on a slab in our DFT code, with a search for lower electronic states, 2 runs (120 to 141 atoms): 97 to 134 s each on 16 vCPUs (AMD EPYC, Intel Xeon).", "rev-vdW-DF2 force constants of an adsorbate by finite differences in our DFT code, 4 runs (141 atoms): 1,230 to 2,364 s each on 16 vCPUs (AMD EPYC, Intel Xeon)."]}